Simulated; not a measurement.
{"formula": "KTaV2O8", "space_group": "Pnma", "property": "Bader charges", "method": {"name": "r²SCAN, with Bader's analysis of the density", "program": "our DFT code", "known_error": "In our tests on over 100 crystals, our DFT code's and VASP's mean charges of an element differed by 0.01 e in the median, and by about 0.3 e at most, in perchlorates, where our DFT code's match a calculation with all the electrons."}, "notes": ["Sites are numbered by element in the order of the structure's list, and are given only where an element's atoms differ by 0.05 e or more.", "A Bader charge is not an oxidation state: in a salt it's usually smaller, and in an alloy it also counts how the atoms share the space.", "Our own script averages the atoms' charges, and gives any maximum of the density on a bond between two like atoms of a non-metal or metalloid to those atoms.", "The values leave out spin–orbit coupling.", "The remaining notes are on the crystal's structure and ground state.", "In a chromate or an alkali metal's vanadate, the gap in r²SCAN can be too wide, as four were by 15 to 23% in our tests."], "values": {"mean_charges_e": {"K": 0.91, "Ta": 3.1, "V": 2.28, "O": -1.07}, "charges_of_unlike_sites_e": {"O1": -0.87, "O2": -1.14, "O3": -0.88, "O4": -1.1, "O5": -1.15, "O6": -1.14}, "mean_basin_volumes_Å3": {"K": 20.9, "Ta": 9.0, "V": 7.6, "O": 16.7}}, "structure": {"cell": {"a": 15.111, "b": 5.583, "c": 8.632}, "sites": [["K", "4c", 0.1249, 0.25, 0.0498], ["Ta", "4c", 0.3786, 0.25, 0.1763], ["V", "4c", 0.2122, 0.25, 0.4766], ["V", "4c", 0.4765, 0.25, 0.7867], ["O", "4c", 0.1306, 0.25, 0.3578], ["O", "4c", 0.3109, 0.25, 0.3697], ["O", "4c", 0.3936, 0.25, 0.6698], ["O", "4c", 0.4429, 0.25, 0.9782], ["O", "8d", 0.0432, 0.0014, 0.759], ["O", "8d", 0.2044, 0.5075, 0.5905]], "relaxed_in": "r²SCAN", "starting_structure": "a calculated one from the Materials Project"}, "ground_state": {"method": "r²SCAN", "program": "our DFT code", "energy_above_hull_meV_per_atom": 0, "magnetic_order": "none"}, "run_times": {"this_property": ["Our DFT code, r²SCAN single point with Bader charges (48 atoms, 60 k-points): 39 s on 16 vCPUs (Intel Xeon)."]}}